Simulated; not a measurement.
{"formula": "BaRh2Si2", "space_group": "P2_1/c", "property": "surface energy and work function", "of": {"face": "(0 0 1)", "termination": "half a plane of Ba, with Rh at 0.84 Å, Si at 0.94 Å, Rh at 1.28 Å, Si at 1.38 Å, Si at 2.39 Å, Rh at 2.48 Å, Si at 2.83 Å, Rh at 2.93 Å, 2 Ba at 3.80 Å and Rh at 4.68 Å beneath it as cut"}, "method": {"name": "r²SCAN on a slab", "program": "dft", "known_error": "In our r²SCAN tests, work functions were 0.2 eV too low on average and up to 0.7 (37 faces of 16 crystals), and five elements' mean surface energies within 21% of measurement; compounds' are untested."}, "notes": ["The surface stress is rough: in our test on one face of a metal, it went from 0.8 to 1.9 N/m with the mesh and the thickness.", "The cut leaves half of one plane on each side, and a face that ends in a whole plane can have very different values.", "The cut breaks 15.0 Ba–Si (3.38 to 3.78 Å), 11.3 Ba–Rh (3.39 to 3.69 Å), 7.5 Rh–Si (2.35 to 2.41 Å), 5.6 Rh–Rh (2.92 to 2.97 Å), 1.9 Ba–Ba (4.05 Å) and 1.9 Si–Si (2.53 Å) bonds per nm², for the two new faces together.", "The slab is bare and stoichiometric. A learned potential (PET-OMat) chose its cut and starting positions, from which r²SCAN relaxed it. A reconstruction may have been missed, and no other thickness was tried."], "caution": "The crystal's structure or ground state is in some doubt; see the notes after the results.", "structure": {"cell": {"a": 7.927, "b": 6.72, "c": 7.679, "beta": 91.36}, "sites": [["Ba", "4e", 0.2358, 0.1152, 0.4953], ["Rh", "4e", 0.1391, 0.668, 0.6717], ["Rh", "4e", 0.3785, 0.6032, 0.386], ["Si", "4e", 0.0749, 0.5781, 0.3731], ["Si", "4e", 0.4358, 0.6507, 0.6847]], "relaxed_in": "r²SCAN", "starting_structure": "a calculated one from the Materials Project", "slab": {"atoms": 40, "thickness_A": 15.4, "surface_cell": {"a": 6.72, "b": 7.93, "gamma": 90.0}}}, "values": {"surface_energy_J_per_m2": 1.25, "work_function_eV": 2.67, "tensile_surface_stress_averaged_over_directions_N_per_m": 0.7, "outer_atoms_move_out_from_slab_middle_A": {"Ba": -0.03}}, "ground_state": {"method": "r²SCAN", "program": "dft", "energy_above_hull_meV_per_atom": 0, "magnetic_order": "none"}, "notes_on_the_results": {"notes": ["Another cut of this face gives 1.37 J/m².", "The remaining notes are on the crystal's structure and ground state.", "Learned potentials relaxed some other structures of this formula and put them higher, and DFT didn't calculate them, so one may still be lower."]}, "run_times": {"this_property": ["The learned potential PET-OMat, first guess at the structure, which DFT may not use (20 atoms): 10 s on 4 vCPUs (AMD EPYC).", "The learned potential PET-OMat, screening and relaxations of candidate slabs, 3 runs (at most 112 atoms): from 74 s (1 face) to 4.4 min (15 faces) on 16 vCPUs (AMD EPYC), summing to 7.0 min.", "r²SCAN relaxation in a fixed cell, 4 runs (40 atoms, cell with vacuum): from 55 s (30 k-points, 5 steps) to 79 s (30 k-points, 7 steps) on 16 vCPUs (AMD EPYC), summing to 4.6 min.", "r²SCAN single point, 7 runs: from 42 s (20 atoms, 567 k-points) to 81 s (20 atoms, 624 k-points) on 16 vCPUs (AMD EPYC), summing to 7.7 min.", "Together these used 5.2 vCPU-hours.", "These runs were for 4 cuts of its faces together."]}}